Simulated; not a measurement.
{"formula": "YCo2Zn5", "space_group": "Immm", "property": "Bader charges", "method": {"name": "r²SCAN, with Bader's analysis of the density", "program": "our DFT code", "known_error": "In our tests on over 100 crystals, our DFT code's and VASP's mean charges of an element differed by 0.01 e in the median, and by about 0.3 e at most, in perchlorates, where our DFT code's match a calculation with all the electrons."}, "notes": ["A Bader charge is not an oxidation state: in a salt it's usually smaller, and in an alloy it also counts how the atoms share the space.", "Our own script averages the atoms' charges, and gives any maximum of the density on a bond between two like atoms of a non-metal or metalloid to those atoms.", "Electrons between the atoms, as in an electride, count as an atom's unless the density has a maximum there.", "The remaining notes are on the crystal's structure and ground state.", "r²SCAN puts the magnetic metals Cr, Fe and Co too low in energy beside many of their compounds, so one that has been made can seem unstable, most of all where that element is among its competing phases.", "r²SCAN can give a metal moments that are too large, or that the real one lacks, and can choose the wrong order."], "structure": {"cell": {"a": 3.695, "b": 7.263, "c": 9.379}, "sites": [["Y", "2a", 0, 0, 0], ["Co", "4j", 0.5, 0, 0.2433], ["Zn", "2d", 0.5, 0, 0.5], ["Zn", "8l", 0, 0.1879, 0.3468]], "relaxed_in": "r²SCAN", "starting_structure": "a calculated one from the Alexandria database"}, "values": {"mean_charges_e": {"Y": 1.67, "Co": -0.58, "Zn": -0.1}, "mean_basin_volumes_Å3": {"Y": 16.3, "Co": 15.7, "Zn": 15.6}}, "ground_state": {"method": "r²SCAN", "program": "our DFT code", "energy_above_hull_meV_per_atom": 156, "magnetic_order": "antiferromagnetic"}, "run_times": {"this_property": ["Our DFT code, r²SCAN single point with Bader charges (8 atoms, 864 k-points, spin-polarised): 73 s on 16 vCPUs (Intel Xeon)."]}}